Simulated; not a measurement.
{"formula": "Al4TiO8", "space_group": "C2/m", "property": "point defect", "of": {"defect": "F on O's site", "site": ["O", "4i", 0.1702, 0, 0.2259]}, "method": {"name": "HSE06 supercell at one k-point, with the atoms held where r²SCAN left them after a search in PBEsol, and corrected for its size", "program": "VASP 6.6.1, with our DFT code for the band gap and the permittivities, and pydefect 0.10.1 for the correction", "known_error": "Twenty donors' levels were 0.13 eV from measured ones on average, but the eight deeper than 0.1 eV were 0.3 off and the worst 1.2."}, "notes": ["Only the nearest neighbours are listed, so longer bonds may be left out.", "In such a compound of Ti, HSE06's gap may be too wide as well as too narrow, and the levels' depths err with it.", "The remaining notes are on the crystal's structure and ground state.", "The gap in r²SCAN is typically 20 to 30% too narrow, by our tests."], "caution": "Some of these results are doubtful; see the notes after them.", "structure": {"cell": {"a": 11.724, "b": 2.935, "c": 9.248, "beta": 123.82}, "sites": [["Al", "4i", 0.238, 0, 0.6323], ["Al", "4i", 0.4631, 0, 0.2892], ["Ti", "2a", 0, 0, 0], ["O", "4i", 0.1047, 0, 0.6846], ["O", "4i", 0.1702, 0, 0.2259], ["O", "4i", 0.3564, 0, 0.5435], ["O", "4i", 0.439, 0, 0.0834]], "relaxed_in": "r²SCAN", "starting_structure": "a calculated one, made by putting other elements into a structure from the Materials Project or the Crystallography Open Database and relaxing it with the learned potential PET-OMat"}, "values": {"host_band_gap_eV": 4.17, "stable_charges": [1, 0], "further_charges_may_be_stable": true, "transition_levels": [{"charges": "+1/0", "above_valence_band_eV": null, "below_conduction_band_eV": null}]}, "ground_state": {"method": "r²SCAN", "program": "our DFT code", "energy_above_hull_meV_per_atom": 21, "magnetic_order": "none"}, "notes_on_the_results": {"notes": ["Charges from +1 to −1 were calculated, in a supercell of 104 atoms whose images lie 11.0 Å apart. There, at one mean-value k-point, away from Γ, VASP relaxed twelve defect structures with PBEsol, and then, with r²SCAN, the best at each charge that the defect held. A relaxation stops, often at its first step in the second functional, once it is predicted to gain under 4 meV more in the first or 8 meV in the second, and that gain is counted. One that runs out of steps may have up to 50 meV left. The size correction (after Kumagai and Oba) uses a static permittivity of 8 to 43 by axis. Of three sites it is on the one that is lowest at a charge of +1, by 0.54 and 0.93 eV in PBEsol. Its other charges were started only there, and on another site its levels may differ. Of the four sites that O has, only three were calculated.", "VASP then ran HSE06 on two of the defect's structures and on the perfect cell, with the atoms held. Those are the states that were stable in r²SCAN or might become so, and the hybrid hasn't tested any other charge. The valence-band top is the perfect cell's highest level, moved by r²SCAN's step from its k-point to the true top, and the gap of 4.2 eV is HSE06's by our DFT code.", "As the Fermi level rises through the gap, the defect's charge goes from +1 to 0. (+1/0) isn't settled: at a charge of 0, the study in r²SCAN, with self-interaction taken out, traps its electron, and the hybrid binds it less than that study does, and by under 0.6 eV if at all, on a structure from that study. It isn't known whether the defect can turn negative.", "Counting from the valence-band top, the study from r²SCAN's energies, in the same gap, has (+1/0) at 3.26 eV. That study's energy at a charge of 0 isn't plain r²SCAN's, whose self-interaction tends to spread a carrier. The trapped electron's energy is taken from its orbital, as calculated in the same structure without that carrier.", "At a charge of +1, it has 2 Al at 1.94 Å and 1 Ti at 2.19 Å, where O had 2 Al at 1.86 Å and 1 Ti at 1.93 Å.", "With self-interaction taken out, the study in r²SCAN traps an electron 0.92 eV from the conduction-band bottom, at a charge of 0. Methods can differ by half an eV or more on such a carrier, even on one structure.", "At a charge of −1 the extra electrons spread widely from each of the search's usual starting structures that settled in PBEsol, whose conduction band lies too low. So four distorted starting structures were relaxed again at a k-point where that band lies 0.31 eV higher. None gave a settled structure with those electrons localised in the gap. A DX centre isn't ruled out.", "These further numbers aren't settled. A state at a charge of 0 isn't counted, since a carrier is bound less than in r²SCAN with its self-interaction taken out. If it is counted, then by HSE06's own states, at +1 and 0, (+1/0) lies 0.57 eV below the conduction-band bottom.", "No starting structure put a second electron into the first one's distortion, so a state with two may lie lower than any here, which would deepen its level or add one."]}, "run_times": {"this_property": ["Our DFT code, r²SCAN single point (13 atoms, 80 k-points): 6 s on 4 vCPUs (Intel Xeon 6975P-C).", "Our DFT code, HSE06 single point with band energies (13 atoms, 108 k-points, bands at 3 k-points): 63 s on 16 vCPUs (AMD EPYC).", "Our DFT code, r²SCAN single point with band energies (13 atoms, 144 k-points, bands at 4 k-points): 9 s on 4 vCPUs (AMD EPYC).", "Our DFT code, r²SCAN DFPT Γ-point phonons, permittivity and Born charges with their ground state (13 atoms, 108 k-points, further k-points of its own for the field's response): 40 s on 4 vCPUs (Intel Xeon 6975P-C).", "pydefect, finite-size charge corrections, 16 runs: 2 to 3 s each on 4 vCPUs (AMD EPYC), summing to 46 s.", "Its runs, timed or not, include those on the perfect crystal, and the semilocal search for the defect's structures."]}}